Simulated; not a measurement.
{"material": "ScIr on c-BN(001)", "family": "contacts to nitride semiconductors", "design": {"semiconductor": "c-BN", "face": "(001)", "contact": "ScIr"}, "name": "ScIr on c-BN(001)", "semiconductor": "c-BN", "semiconductor_face": "(001)", "contact": "ScIr", "contact_structure": "relaxed from COD 1537629", "contact_space_group": "Pm-3m", "spin": "none, so any magnetic order is left out", "terminating_element": null, "segregated_element": null, "method": "Periodic cells of alternating semiconductor and contact, each with two interfaces and its own orientation of the contact, which takes the strain. The learned potential PET-MAD chose each cell's endings and arrangement. Our DFT code then relaxed all but the semiconductor's middle in r²SCAN (PAW, 480 eV). A barrier joins r²SCAN's Fermi level to the bulk's HSE06 band edges through the electrostatic potential in that middle, with spin–orbit coupling in the valence edge. It and the interface energy are means of the cell's two interfaces. The interface energy is against the bulk semiconductor and the strained contact, whose strain energy is the learned potential's, at the chemical potentials given, which are in the middle of any range that is left free, and against the pure element for any added atoms. That with no reservoir has each cell at the potentials that favour it least, of those that the two crystals allow. A relaxation has settled once its forces are under 0.12 eV/Å and the next step promises under 0.03 eV, or once they are under 0.35 eV/Å and two steps have gained under 0.03 eV.", "check_against_measurements": {"summary": "This method failed its comparison with measurements on such contacts. Against published electron barriers of 13 contacts on GaN and AlN, it was 1.16 eV off (root mean square), though studies of n-type and p-type layers differ by more than that among themselves. Within one study, the difference between two contacts was 1.00 eV off, which is worse than the 0.42 eV of predicting none. AlGaN₂, BN, most compounds and interface energies are unchecked. That comparison came before the search was made to favour stoichiometric faces, and a rerun of most of its cases was still worse than predicting none. The calculated gaps of GaN and AlN are 3.15 and 5.61 eV, against a measured 3.43 (Liu et al., MRS Proceedings) and 6.02 (Physical Review B 82, 075208, 2010). So these values are this method's, and aren't known to be a real contact's.", "properties": {}}, "notes": ["with one cell, the barrier is that of the arrangement found, and another search could give a different one", "every interface is clean and at 0 K; the search lets the outer 3 to 4 Å of each crystal mix, which for a reactive metal can take up most or all of the contact, as that may be only 11 Å thick", "the search is short and can miss the lowest arrangement, and the barriers have no image lowering or band bending", "the k-mesh is shifted to leave out the zone's centre, so states at a band's very edge aren't sampled; a negative barrier means that the Fermi level lies in the band, and its size is rough", "VASP supplied the band edges' small steps from the k-mesh to the true extrema, and the spin–orbit shift", "in choosing the cells, any more or less N than a stoichiometric face has was priced at whichever end of the semiconductor's range of chemical potentials favours it least"], "electron_barrier_eV": 3.25, "hole_barrier_eV": 2.53, "hse06_band_gap_eV": 5.78, "interface_energy_J_per_m2": 3.11, "interface_energy_with_no_reservoir_J_per_m2": 4.19, "values_are": "means over the cells", "cells_without_a_result": 0, "barrier_standard_error_eV": 0.27, "barrier_standard_error_is": "from the 0.27 eV by which such a contact's cells usually scatter", "chemical_potentials_against_the_elements_eV": {"B": -1.32, "N": -1.32, "Sc": -1.14, "Ir": -1.14}, "cells": [{"contact_face": "(100)", "contact_strains_percent": [0.6, 0.6], "area_angstrom2": 52.2, "formula": "B74Ir20N75Sc25", "electron_barrier_eV": 3.25, "hole_barrier_eV": 2.53, "interface_energy_J_per_m2": 3.11, "k_mesh": [4, 4, 1], "largest_force_eV_per_angstrom": 0.279, "relaxation_settled": true, "thickest_mixed_layer_angstrom": 0.0, "contact_atoms": 45, "contact_atoms_over_3.6_angstrom_from_the_semiconductors": 27, "structure_from_the_learned_potential": {"lattice_angstrom": [[5.11, 5.11, 0.0], [-5.11, 5.11, 0.0], [1.729, 1.072, 32.498]], "species": ["Sc", "Sc", "Sc", "Sc", "Sc", "Ir", "Ir", "Ir", "Ir", "Ir", "Sc", "Sc", "Sc", "Sc", "Sc", "N", "N", "B", "N", "N", "N", "N", "B", "B", "B", "B", "B", "B", "B", "B", "N", "N", "N", "N", "N", "N", "N", "N", "B", "B", "B", "B", "B", "B", "B", "B", "N", "N", "N", "N", "N", "N", "N", "N", "B", "B", "B", "B", "B", "B", "B", "B", "N", "N", "N", "N", "N", "N", "N", "N", "B", "B", "B", "B", "B", "B", "B", "B", "N", "N", "N", "N", "N", "N", "N", "N", "B", "B", "B", "B", "B", "B", "B", "B", "N", "N", "N", "N", "N", "N", "N", "N", "B", "B", "B", "B", "B", "B", "B", "B", "N", "N", "N", "N", "N", "N", "N", "N", "B", "B", "B", "B", "B", "B", "B", "B", "N", "N", "N", "N", "N", "N", "N", "N", "B", "B", "B", "B", "B", "B", "B", "B", "N", "N", "N", "N", "N", "N", "N", "N", "B", "B", "B", "B", "B", "B", "B", "B", "N", "N", "N", "N", "N", "B", "Sc", "Sc", "Sc", "Sc", "Sc", "Ir", "Ir", "Ir", "Ir", "Ir", "Sc", "Sc", "Sc", "Sc", "Sc", "Ir", "Ir", "Ir", "Ir", "Ir", "Sc", "Sc", "Sc", "Sc", "Sc", "Ir", "Ir", "Ir", "Ir", "Ir"], "cartesian_positions_angstrom": [[1.196, 3.087, -12.98], [-4.938, 5.099, -12.97], [-1.912, 4.099, -12.96], [2.195, 6.153, -12.959], [-0.857, 7.157, -12.926], [-0.854, 2.048, -11.48], [3.224, 4.151, -11.452], [0.132, 5.111, -11.443], [-2.901, 6.127, -11.437], [1.152, 8.14, -11.236], [0.109, 0.145, -9.716], [-1.815, 3.966, -9.637], [1.233, 3.307, -9.612], [2.405, 6.133, -9.557], [-0.924, 6.926, -9.506], [-0.441, 2.547, -8.608], [-2.455, 7.632, -8.46], [1.235, 8.267, -8.336], [1.294, 5.092, -8.169], [3.835, 5.094, -8.136], [-1.265, 5.194, -8.114], [-3.82, 4.74, -8.078], [0.02, 5.12, -7.358], [2.562, 5.065, -7.325], [-2.525, 5.097, -7.284], [-0.042, 10.16, -7.262], [-0.11, 2.533, -7.234], [-2.54, 7.647, -7.105], [2.315, 7.708, -7.09], [0.237, 7.709, -7.063], [0.004, 3.807, -6.359], [0.016, 1.273, -6.363], [2.55, 6.408, -6.336], [0.015, 6.41, -6.333], [2.55, 3.821, -6.301], [-2.57, 6.37, -6.303], [-2.516, 3.834, -6.275], [-0.042, 8.94, -6.256], [1.269, 3.823, -5.424], [-1.285, 1.284, -5.428], [1.276, 1.283, -5.406], [-1.256, 3.82, -5.408], [-1.267, 6.384, -5.412], [1.278, 6.382, -5.395], [3.813, 3.83, -5.377], [-3.828, 3.848, -5.368], [1.272, 5.102, -4.517], [-1.262, 5.106, -4.517], [3.82, 5.121, -4.514], [-1.265, 2.549, -4.521], [-3.84, 5.118, -4.503], [1.268, 2.558, -4.516], [1.281, 7.667, -4.504], [-1.288, 7.657, -4.509], [5.1, 5.111, -3.605], [-0.003, 2.556, -3.613], [-2.544, 2.558, -3.612], [-2.551, 5.111, -3.608], [2.551, 2.553, -3.614], [2.552, 5.11, -3.607], [0.002, 5.109, -3.604], [-0.007, 7.666, -3.61], [0.0, 1.278, -2.71], [0.0, 3.832, -2.71], [-2.555, 3.832, -2.71], [-2.555, 6.387, -2.71], [2.555, 3.832, -2.71], [2.555, 6.387, -2.71], [0.0, 6.387, -2.71], [0.0, 8.942, -2.71], [-3.832, 3.832, -1.807], [1.278, 1.278, -1.807], [3.832, 6.387, -1.807], [-1.278, 3.832, -1.807], [-1.278, 6.387, -1.807], [3.832, 3.832, -1.807], [1.278, 3.832, -1.807], [1.278, 6.387, -1.807], [-3.832, 5.11, -0.903], [1.278, 2.555, -0.903], [-1.278, 2.555, -0.903], [-1.278, 5.11, -0.903], [-1.278, 7.665, -0.903], [3.832, 5.11, -0.903], [1.278, 5.11, -0.903], [1.278, 7.665, -0.903], [-2.555, 2.555, 0.0], [-2.555, 5.11, 0.0], [5.11, 5.11, 0.0], [0.0, 2.555, 0.0], [0.0, 5.11, 0.0], [0.0, 7.665, 0.0], [2.555, 2.555, 0.0], [2.555, 5.11, 0.0], [-2.555, 3.832, 0.903], [-2.555, 6.387, 0.903], [0.0, 1.278, 0.903], [0.0, 3.832, 0.903], [0.0, 6.387, 0.903], [0.0, 8.942, 0.903], [2.555, 3.832, 0.903], [2.555, 6.387, 0.903], [3.832, 6.387, 1.807], [-1.278, 3.832, 1.807], [-3.832, 3.832, 1.807], [1.278, 1.278, 1.807], [1.278, 3.832, 1.807], [1.278, 6.387, 1.807], [-1.278, 6.387, 1.807], [3.832, 3.832, 1.807], [-1.278, 2.555, 2.71], [-1.278, 5.11, 2.71], [-3.832, 5.11, 2.71], [1.278, 2.555, 2.71], [1.278, 5.11, 2.71], [1.278, 7.665, 2.71], [-1.278, 7.665, 2.71], [3.832, 5.11, 2.71], [5.111, 5.108, 3.609], [0.002, 2.553, 3.606], [2.553, 7.669, 3.608], [-2.552, 5.11, 3.608], [2.556, 2.554, 3.607], [2.557, 5.115, 3.608], [-0.003, 5.1, 3.603], [0.001, 7.674, 3.605], [-0.002, 6.387, 4.504], [2.559, 6.391, 4.519], [2.564, 3.828, 4.512], [0.001, 3.814, 4.516], [-0.004, 8.955, 4.521], [-2.557, 6.387, 4.517], [-2.556, 3.839, 4.51], [-0.002, 1.276, 4.525], [-1.26, 6.378, 5.382], [1.266, 6.39, 5.383], [1.285, 3.814, 5.397], [-1.274, 1.286, 5.416], [-3.826, 3.846, 5.402], [-3.845, 6.39, 5.41], [-1.283, 3.821, 5.411], [3.837, 3.844, 5.427], [1.271, 5.065, 6.269], [1.272, 7.708, 6.281], [-1.256, 5.092, 6.32], [-1.255, 7.668, 6.32], [-1.294, 2.557, 6.339], [3.812, 5.125, 6.34], [1.297, 2.576, 6.35], [-3.826, 5.091, 6.34], [-2.533, 5.355, 7.047], [-2.52, 7.404, 7.063], [2.51, 5.339, 7.089], [2.514, 7.425, 7.103], [0.053, 5.077, 7.276], [0.045, 7.693, 7.294], [-0.015, 2.563, 7.352], [5.059, 5.127, 7.392], [-2.434, 6.372, 8.054], [0.402, 6.402, 8.115], [-0.092, 8.942, 8.162], [-0.067, 3.846, 8.164], [-0.052, 1.294, 8.193], [1.97, 6.338, 8.341], [3.176, 4.205, 9.636], [-1.114, 2.321, 9.648], [-3.484, 6.181, 9.78], [-0.203, 5.179, 9.772], [0.844, 8.105, 9.795], [1.958, 6.129, 11.313], [-2.254, 4.191, 11.41], [0.906, 3.115, 11.437], [-1.212, 7.25, 11.448], [4.906, 5.14, 11.489], [-1.18, 2.12, 13.012], [-0.152, 5.175, 13.02], [2.908, 4.149, 13.033], [0.864, 8.209, 13.037], [-3.234, 6.195, 13.056], [-1.179, 7.204, 14.666], [-2.2, 4.145, 14.667], [1.889, 6.193, 14.644], [0.857, 3.138, 14.671], [4.952, 5.174, 14.67], [-3.225, 6.193, 16.285], [0.861, 8.235, 16.283], [-0.158, 5.17, 16.28], [-1.177, 2.098, 16.279], [2.909, 4.146, 16.277], [-1.178, 7.216, 17.866], [-2.208, 4.142, 17.89], [1.884, 6.198, 17.856], [0.865, 3.131, 17.865], [4.96, 5.162, 17.868]]}, "structure_relaxed_in_r2scan": {"lattice_angstrom": [[5.11, 5.11, 0.0], [-5.11, 5.11, 0.0], [1.674, 1.072, 32.366]], "species": ["Sc", "Sc", "Sc", "Sc", "Sc", "Ir", "Ir", "Ir", "Ir", "Ir", "Sc", "Sc", "Sc", "Sc", "Sc", "N", "N", "B", "N", "N", "N", "N", "B", "B", "B", "B", "B", "B", "B", "B", "N", "N", "N", "N", "N", "N", "N", "N", "B", "B", "B", "B", "B", "B", "B", "B", "N", "N", "N", "N", "N", "N", "N", "N", "B", "B", "B", "B", "B", "B", "B", "B", "N", "N", "N", "N", "N", "N", "N", "N", "B", "B", "B", "B", "B", "B", "B", "B", "N", "N", "N", "N", "N", "N", "N", "N", "B", "B", "B", "B", "B", "B", "B", "B", "N", "N", "N", "N", "N", "N", "N", "N", "B", "B", "B", "B", "B", "B", "B", "B", "N", "N", "N", "N", "N", "N", "N", "N", "B", "B", "B", "B", "B", "B", "B", "B", "N", "N", "N", "N", "N", "N", "N", "N", "B", "B", "B", "B", "B", "B", "B", "B", "N", "N", "N", "N", "N", "N", "N", "N", "B", "B", "B", "B", "B", "B", "B", "B", "N", "N", "N", "N", "N", "B", "Sc", "Sc", "Sc", "Sc", "Sc", "Ir", "Ir", "Ir", "Ir", "Ir", "Sc", "Sc", "Sc", "Sc", "Sc", "Ir", "Ir", "Ir", "Ir", "Ir", "Sc", "Sc", "Sc", "Sc", "Sc", "Ir", "Ir", "Ir", "Ir", "Ir"], "cartesian_positions_angstrom": [[1.202, 3.085, -12.932], [-4.932, 5.092, -12.92], [-1.907, 4.093, -12.901], [2.206, 6.139, -12.895], [-0.853, 7.152, -12.887], [-0.831, 2.05, -11.425], [3.244, 4.116, -11.404], [0.141, 5.126, -11.406], [-2.893, 6.136, -11.405], [1.158, 8.124, -11.222], [0.136, 0.107, -9.724], [-1.824, 3.993, -9.618], [1.213, 3.315, -9.621], [2.422, 6.133, -9.533], [-0.945, 6.937, -9.497], [-0.497, 2.589, -8.609], [-2.501, 7.625, -8.472], [1.228, 8.253, -8.341], [1.289, 5.092, -8.171], [3.837, 5.103, -8.155], [-1.272, 5.222, -8.105], [-3.811, 4.755, -8.09], [0.014, 5.114, -7.355], [2.563, 5.053, -7.327], [-2.524, 5.11, -7.275], [-0.04, 10.173, -7.269], [-0.133, 2.539, -7.241], [-2.534, 7.646, -7.116], [2.33, 7.706, -7.112], [0.21, 7.713, -7.086], [-0.001, 3.805, -6.364], [0.017, 1.283, -6.376], [2.552, 6.408, -6.351], [0.014, 6.415, -6.337], [2.56, 3.816, -6.308], [-2.563, 6.382, -6.304], [-2.521, 3.83, -6.288], [-0.03, 8.946, -6.266], [1.269, 3.822, -5.439], [-1.283, 1.288, -5.444], [1.276, 1.283, -5.424], [-1.263, 3.822, -5.418], [-1.262, 6.388, -5.416], [1.279, 6.388, -5.414], [3.821, 3.829, -5.391], [-3.828, 3.848, -5.376], [1.275, 5.108, -4.53], [-1.265, 5.107, -4.521], [3.823, 5.123, -4.523], [-1.262, 2.549, -4.517], [-3.842, 5.12, -4.51], [1.269, 2.554, -4.52], [1.284, 7.667, -4.496], [-1.288, 7.662, -4.502], [5.099, 5.114, -3.609], [0.003, 2.552, -3.612], [-2.544, 2.554, -3.609], [-2.552, 5.112, -3.614], [2.547, 2.552, -3.611], [2.552, 5.112, -3.616], [0.002, 5.11, -3.616], [-0.004, 7.662, -3.607], [0.0, 1.278, -2.71], [0.0, 3.832, -2.71], [-2.555, 3.832, -2.71], [-2.555, 6.387, -2.71], [2.555, 3.832, -2.71], [2.555, 6.387, -2.71], [0.0, 6.387, -2.71], [0.0, 8.942, -2.71], [-3.832, 3.832, -1.807], [1.278, 1.278, -1.807], [3.832, 6.387, -1.807], [-1.278, 3.832, -1.807], [-1.278, 6.387, -1.807], [3.832, 3.832, -1.807], [1.278, 3.832, -1.807], [1.278, 6.387, -1.807], [-3.832, 5.11, -0.903], [1.278, 2.555, -0.903], [-1.278, 2.555, -0.903], [-1.278, 5.11, -0.903], [-1.278, 7.665, -0.903], [3.832, 5.11, -0.903], [1.278, 5.11, -0.903], [1.278, 7.665, -0.903], [-2.555, 2.555, 0.0], [-2.555, 5.11, 0.0], [5.11, 5.11, 0.0], [0.0, 2.555, 0.0], [0.0, 5.11, 0.0], [0.0, 7.665, 0.0], [2.555, 2.555, 0.0], [2.555, 5.11, 0.0], [-2.555, 3.832, 0.903], [-2.555, 6.387, 0.903], [0.0, 1.278, 0.903], [0.0, 3.832, 0.903], [0.0, 6.387, 0.903], [0.0, 8.942, 0.903], [2.555, 3.832, 0.903], [2.555, 6.387, 0.903], [3.832, 6.387, 1.807], [-1.278, 3.832, 1.807], [-3.832, 3.832, 1.807], [1.278, 1.278, 1.807], [1.278, 3.832, 1.807], [1.278, 6.387, 1.807], [-1.278, 6.387, 1.807], [3.832, 3.832, 1.807], [-1.278, 2.555, 2.71], [-1.278, 5.11, 2.71], [-3.832, 5.11, 2.71], [1.278, 2.555, 2.71], [1.278, 5.11, 2.71], [1.278, 7.665, 2.71], [-1.278, 7.665, 2.71], [3.832, 5.11, 2.71], [5.11, 5.117, 3.615], [-0.0, 2.559, 3.613], [2.555, 7.664, 3.611], [-2.554, 5.102, 3.611], [2.557, 2.562, 3.612], [2.556, 5.106, 3.614], [-0.002, 5.097, 3.61], [-0.001, 7.68, 3.609], [-0.004, 6.39, 4.493], [2.55, 6.387, 4.508], [2.557, 3.829, 4.518], [-0.001, 3.817, 4.523], [0.002, 8.962, 4.521], [-2.55, 6.387, 4.507], [-2.55, 3.833, 4.516], [0.006, 1.284, 4.527], [-1.255, 6.39, 5.386], [1.254, 6.387, 5.389], [1.285, 3.823, 5.42], [-1.272, 1.278, 5.419], [-3.822, 3.845, 5.428], [-3.838, 6.386, 5.42], [-1.282, 3.823, 5.436], [3.832, 3.846, 5.434], [1.266, 5.08, 6.279], [1.279, 7.693, 6.292], [-1.262, 5.112, 6.324], [-1.258, 7.669, 6.323], [-1.291, 2.546, 6.34], [3.81, 5.126, 6.335], [1.295, 2.566, 6.35], [-3.816, 5.105, 6.356], [-2.528, 5.364, 7.071], [-2.521, 7.422, 7.072], [2.515, 5.338, 7.11], [2.524, 7.392, 7.111], [0.049, 5.074, 7.274], [0.04, 7.701, 7.293], [-0.013, 2.554, 7.355], [5.051, 5.13, 7.387], [-2.432, 6.397, 8.067], [0.377, 6.408, 8.128], [-0.093, 8.95, 8.163], [-0.082, 3.84, 8.164], [-0.066, 1.292, 8.198], [1.957, 6.34, 8.324], [3.124, 4.199, 9.649], [-1.152, 2.328, 9.634], [-3.554, 6.133, 9.756], [-0.309, 5.205, 9.745], [0.822, 8.078, 9.797], [1.914, 6.118, 11.348], [-2.303, 4.162, 11.413], [0.867, 3.126, 11.414], [-1.262, 7.238, 11.427], [4.857, 5.128, 11.47], [-1.222, 2.114, 12.98], [-0.206, 5.166, 12.981], [2.857, 4.132, 13.002], [0.815, 8.2, 13.01], [-3.287, 6.186, 13.013], [-1.232, 7.194, 14.633], [-2.248, 4.138, 14.633], [1.839, 6.176, 14.614], [0.807, 3.125, 14.645], [4.902, 5.162, 14.637], [-3.272, 6.182, 16.23], [0.816, 8.226, 16.23], [-0.206, 5.16, 16.228], [-1.23, 2.094, 16.227], [2.86, 4.136, 16.225], [-1.224, 7.208, 17.808], [-2.254, 4.132, 17.837], [1.835, 6.185, 17.803], [0.816, 3.115, 17.829], [4.91, 5.162, 17.808]]}}], "notes_on_the_results": {"notes": ["the search could add or remove atoms at the chemical potentials given, as if from a reservoir, and the interface energy includes what that gained; had the two crystals been their only source, with pure elements left over, the same cells would give 4.19 J/m², or less if those elements reacted in turn"]}, "run_times": ["structure search with the learned potential PET-MAD (194 atoms): 1,164 s on 16 vCPUs (AMD EPYC).", "r²SCAN relaxation in our DFT code (194 atoms): 434 s on 16 vCPUs (Intel Xeon).", "r²SCAN single point in our DFT code (194 atoms): 707 s on 16 vCPUs (Intel Xeon)."]}